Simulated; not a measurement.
{"formula": "Zr3Zn4Al2", "space_group": "C2/m", "property": "relaxed structure and formation energy", "method": {"name": "r²SCAN", "program": "dft", "known_error": "On alloys and other crystals with few anions or none in our tests, it missed measured formation enthalpies by 0.05 eV per atom and volumes by 1.5% on average. Its competing phases and elements may have used any of our builds. Put on one zero, their energies agreed within 0.13 meV per atom in nine of ten, but about one magnetic run in fifty ended in another state."}, "notes": ["A learned potential took the relaxation's first steps, and DFT finished it. No distortion of lower symmetry was looked for, except any that an order of spins or orbitals brings, so the crystal may be unstable against one.", "The hull is built from a list of measured and predicted phases of these elements, in the same method. Most of those were relaxed by a learned potential and then loosely by DFT, which in a few left the potential's cell as it was.", "In our tests the cohesive energies of 22 transition metals missed by 0.4 eV per atom on average, and a compound carries its elements' errors in proportion.", "The states at the Fermi level are averaged over about 0.1 eV.", "A label such as Zr1 counts that element's sites, in the structure's order.", "The formation energy is relative to ω-Zr (lower in r²SCAN than its usual form), hcp Zn and fcc Al.", "Our list of phases has no other structure of this formula, so none was compared."], "values": {"formation_energy_eV_per_atom": -0.457, "energy_above_hull_meV_per_atom": 12, "cohesive_energy_eV_per_atom": 3.81, "band_gap_eV": 0.0, "states_at_fermi_level_per_eV_per_atom": 0.42, "unenhanced_sommerfeld_coefficient_mJ_per_K2_per_mol_of_atoms": 0.98, "density_g_per_cm3": 6.28, "volume_Å3_per_atom": 17.32, "magnetic_order": "none", "dimensions_of_bonding": 3, "is_polar": false, "nearest_neighbours_Å": {"Zn–Zn": 2.46, "Zn–Al": 2.5, "Zr–Zn": 2.92}, "neighbours": {"Zr1": "8 Zn (4 at 2.96, 2 at 2.97 and 2 at 3.00 Å), 4 Al at 2.97 Å and 2 Zr at 3.24 Å", "Zr2": "8 Zn at 2.92 to 2.98 Å, 4 Al (1 at 2.96, 2 at 2.97 and 1 at 2.99 Å) and 2 Zr at 3.23 and 3.24 Å", "Zn1": "1 Zn at 2.46 Å, 3 Al (2 at 2.50 and 1 at 3.20 Å) and 6 Zr at 2.95 to 3.00 Å", "Zn2": "2 Zn at 2.47 Å, 2 Al at 2.50 and 3.21 Å and 6 Zr at 2.92 to 2.98 Å", "Al": "5 Zn (3 at 2.50, 1 at 3.20 and 1 at 3.21 Å) and 6 Zr (1 at 2.96, 4 at 2.97 and 1 at 2.99 Å)"}, "lowest_mixture_of_other_formulas": [{"formula": "ZrZnAl", "space_group": "Imma", "share_of_atoms": 0.667, "formation_energy_eV_per_atom": -0.517, "structure_is_by_analogy": true}, {"formula": "ZrZn2", "space_group": "Fd-3m", "share_of_atoms": 0.333, "formation_energy_eV_per_atom": -0.374, "structure_is_from": "the Materials Project"}], "energy_above_that_mixture_meV_per_atom": 12}, "structure": {"cell": {"a": 9.88, "b": 4.302, "c": 8.132, "beta": 115.59}, "sites": [["Zr", "2a", 0, 0, 0], ["Zr", "4i", 0.3345, 0, 0.3317], ["Zn", "4i", 0.0586, 0, 0.3939], ["Zn", "4i", 0.2803, 0, 0.9494], ["Al", "4i", 0.388, 0, 0.7222]], "relaxed_in": "r²SCAN", "before_relaxation": {"source": "a calculated one from the Alexandria database", "space_group": "C2/m", "cell": {"a": 9.933, "b": 4.346, "c": 8.197, "beta": 116.05}, "sites": [["Zr", "2a", 0, 0, 0], ["Zr", "4i", 0.334, 0, 0.3322], ["Zn", "4i", 0.0581, 0, 0.3932], ["Zn", "4i", 0.2808, 0, 0.9494], ["Al", "4i", 0.3889, 0, 0.7228]]}}, "notes_on_the_results": {"notes": ["The relaxed crystal is itself among the listed phases, one from Alexandria.", "No lower state came from starting with parallel or opposed spins."]}, "run_times": {"relaxation_and_ground_state": ["The learned potential PET-MAD, first guess at the structure, which DFT may not use (9 atoms): 11 s on 4 vCPUs (Intel Xeon).", "r²SCAN single point, 4 runs (9 atoms): from 11 s to 13 s (both of those: 240 k-points, light settings) on 4 vCPUs (AMD EPYC), summing to 49 s.", "r²SCAN single point, 9 runs: from 8 s (9 atoms, 240 k-points, spin-polarised, light settings) to 16 s (18 atoms, 120 k-points, spin-polarised, light settings) on 16 vCPUs (AMD EPYC), summing to 95 s.", "r²SCAN relaxation (9 atoms, 240 k-points, 6 steps): 12 s on 16 vCPUs (AMD EPYC).", "r²SCAN single point with band energies (9 atoms, 288 k-points, bands at 414 k-points): 11 s on 16 vCPUs (AMD EPYC).", "Together these used 35 vCPU-minutes."]}}